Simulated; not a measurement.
{"formula": "Fe4NiPd3", "space_group": "C2/m", "property": "magnetocrystalline anisotropy and orbital moments", "method": {"name": "r²SCAN with spin–orbit coupling, in the projected form, by second variation, summed by tetrahedra, without the spins' canting", "program": "dft", "known_error": "On 20 ferromagnetic metals in our tests, given their measured structures and orders, it had the measured easy direction for 16 and the anisotropy constant within a factor of two for 10, but another order can reverse its sign. r²SCAN has no unique form for spins that can tilt. On 60 random magnets with small cells, in the DFT code but with smearing, older PAW data and coarser k-meshes, the spin–orbit part in its multicollinear form, which we trust less, differed from the projected form's by a median of 21%, and had the other sign for 6."}, "notes": ["The anisotropy field is 2K/M, the magnetic hardness is √(K/μ₀M²), and the bound on the energy product is for a coercivity as large as that field.", "The anisotropy is for 0 K, and includes the dipolar energy. We haven't tested the orbital moments against measurements.", "An element's sites are numbered as they come in the structure.", "The remaining notes are on the crystal's structure and ground state.", "r²SCAN puts the magnetic metals Cr, Fe and Co too low in energy beside many of their compounds, so one that has been made can seem unstable, most of all where that element is among its competing phases.", "r²SCAN can give a metal moments that are too large, or that the real one lacks, and can choose the wrong order."], "values": {"anisotropy_constant_MJ_per_m3": 0.26, "anisotropy_energy_meV_per_magnetic_atom": 0.034, "easy_axis": "[0 0 1]", "hard_axis": "[1 0 0.38]", "direction_is_clear_of_the_k_point_error": true, "anisotropy_field_T": 0.42, "magnetic_hardness_parameter": 0.37, "bound_on_the_energy_product_kJ_per_m3": 374, "spin_magnetisation_T": 1.54, "orbital_moments_μB": {"spins along [0 0 1]": {"Fe1": 0.045, "Fe2": 0.059, "Ni": 0.07, "Pd1": 0.023, "Pd2": 0.036}, "spins along b": {"Fe1": 0.048, "Fe2": 0.05, "Ni": 0.05, "Pd1": 0.029, "Pd2": 0.038}}}, "structure": {"cell": {"a": 17.353, "b": 2.747, "c": 4.421, "beta": 94.98}, "sites": [["Fe", "4i", 0.2425, 0, 0.2457], ["Fe", "4i", 0.3792, 0, 0.8097], ["Ni", "2a", 0, 0, 0], ["Pd", "2d", 0, 0.5, 0.5], ["Pd", "4i", 0.1324, 0, 0.7005]], "relaxed_in": "r²SCAN", "starting_structure": "a calculated one from the Alexandria database"}, "ground_state": {"method": "r²SCAN", "program": "dft", "energy_above_hull_meV_per_atom": 80, "magnetic_order": "ferromagnetic"}, "notes_on_the_results": {"notes": ["Spin–orbit coupling is added to the collinear state by second variation. In r²SCAN the spin moments within atomic spheres are Fe1 3.06, Fe2 3.22, Ni 0.86, Pd1 0.24, Pd2 0.40 μB. The magnetic atoms are taken to be those of Fe1, Fe2 and Ni.", "The easiest direction is [0 0 1]. Spins along b cost 0.0336 meV per magnetic atom more, and along [1 0 0.38], the hardest, 0.1637. The barrier between the first two is K = 0.257 MJ/m³, to within about 0.036 from the k-points and how they are summed.", "In meV per magnetic atom, the energy along b less that along [0 0 1] is made of +0.063 from spin–orbit coupling in second variation with smearing, −0.002 from removing the smearing and −0.028 from the dipolar fields between the atoms (without a sample's shape). Half the change in each element's spin–orbit energy is Fe −0.005, Ni +0.030, Pd +0.037. That splits what two elements cause together equally between them, and would add up to the first part if second order were exact.", "Orbital moments are means over a site's atoms, projected on orthogonalised (Löwdin) atomic orbitals, in second variation, and positive where parallel to the atom's spin.", "The dipolar part is summed over the spin density of the run without spin–orbit coupling. It leaves out each atom's field on itself, taking an atom to be all the points that lie nearest to it. With touching spheres as the atoms, it would be −0.027 meV per magnetic atom, in place of −0.028.", "In its projected form, r²SCAN sees the spin density only along the direction that is being tested, so a tilt of the spins away from that direction has no exchange field. Symmetry lets the spins cant when they lie along some of these directions. The projected form leaves out the energy of that canting, which can exceed the whole anisotropy, and reverse its sign.", "The finest k-mesh has 3,240 points. The directions' energies are summed on it by tetrahedra, which have no smearing but converge more slowly with the k-mesh. The density, the spin and orbital moments and the elements' shares have a Gaussian smearing of 0.1 eV. The PAW data and the cutoff, of 561 eV, are the defaults of the DFT code."]}, "run_times": {"this_property": ["r²SCAN single point (8 atoms, 405 k-points, spin-polarised): 3.7 min on 4 vCPUs (Intel Xeon).", "NumPy and SciPy, dipolar sum over the spin density: 17 s on 4 vCPUs (Intel Xeon).", "r²SCAN single point with force-theorem magnetic anisotropy, continued from the converged state (8 atoms, 405 k-points, 3,240-point k-mesh for the non-self-consistent bands, spin-polarised): 43 min on 4 vCPUs (Intel Xeon).", "Together these used 3.2 vCPU-hours."]}}